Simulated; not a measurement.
{"formula": "YAlO3", "space_group": "Pnma", "property": "a calculation that gave no result", "of": {"calculation": "a search for hops in a learned potential", "settings": {"ion": "O", "by": "interstitial"}}, "method": {"name": "a search for hops in a learned potential, for the crystal as relaxed in r²SCAN", "program": "UPET 0.3.1, and the DFT code"}, "notes": ["The remaining notes are on the crystal's structure and ground state.", "The gap in r²SCAN is typically 20 to 30% too narrow, by our tests."], "caution": "Some of these results are doubtful; see the notes after them.", "structure": {"cell": {"a": 5.326, "b": 7.378, "c": 5.18}, "sites": [["Y", "4c", 0.0528, 0.25, 0.4879], ["Al", "4a", 0, 0, 0], ["O", "4c", 0.4783, 0.25, 0.584], ["O", "8d", 0.2066, 0.5443, 0.7063]], "relaxed_in": "r²SCAN", "starting_structure": "a calculated one from the Materials Project"}, "ground_state": {"method": "r²SCAN", "program": "dft", "energy_above_hull_meV_per_atom": 0, "magnetic_order": "none"}, "notes_on_the_results": {"notes": ["No barrier is given for interstitial O, since the search in the learned potential failed to reach the saddle of a hop that may decide the barrier, and a second search, in PET-OMat, gave no sound path either. So DFT had no sound path to calculate. The search ran in the learned potential PET-MAD, in a supercell of 80 atoms that repeats every 10.4 Å, with the crystal's lattice held. The interstitial and its saddles were then relaxed again in a cell of 320 atoms (14.9 Å), whose energies are given. The potential has no notion of charge. The interstitial can rest in several forms. Form A is at (0.24, 0.02, 0.34), with 1 Al at 1.80 Å and 1 O at 1.44 Å. Form B, which is 0.02 eV higher, is at (0.30, 0.02, 0.05), with 1 Al at 1.81 Å and 1 O at 1.42 Å. Form C, which is 0.06 eV higher, is at (0.09, 0.21, 0.98), with 1 Al at 1.80 Å and 1 O at 1.45 Å. Form D, which is 0.11 eV higher, is at (0.22, 0.12, 0.14), with 1 Al at 1.83 Å and 1 O at 1.44 Å. Energies are counted from the interstitial's lowest form. The interstitial's lowest hops are one from form A to form B, in which 2 atoms move together, by 0.84 and 0.80 Å, with its saddle at 0.13 eV; one from form A to form D, in which 2 atoms move together, by 0.80 and 0.78 Å, at 0.53 eV; one from form B to form D, in which 2 atoms move together, by 0.84 and 0.78 Å, at 0.64 eV; one from form B to form B, in which 2 atoms move together, by 1.91 and 0.84 Å, at 0.65 eV; one from form B to form C, in which 2 atoms move together, by 2.52 and 0.76 Å, at 0.90 eV. Of 40 candidate hops, 17 were followed to a saddle. As the potential relaxes them, without DFT, the hops that it followed to a saddle cross the crystal along c at 0.65 eV, which is at best an upper limit. That figure doesn't count as a value. Halfway along, and roughly relaxed by the potential in the smaller cell, 2 hops whose saddles weren't reached lie at 0.15 eV and 0.26 eV. The search broke down there, so that is no result. Their bands had their highest images at 1.89 eV and 16.25 eV when given up, which is no result either. The search was then repeated with PET-OMat as the potential. As the potential relaxes them, without DFT, the hops that it followed to a saddle cross the crystal along c at 0.54 eV, which is at best an upper limit. That figure doesn't count as a value. Halfway along, and roughly relaxed by the potential in the smaller cell, one hop whose saddle wasn't reached lies at 0.42 eV. The search broke down there, so that is no result. Its band had its highest image at 58.96 eV when given up, which is no result either. Every barrier, place, length and energy here, but the perfect crystal's, comes from structures that the learned potential relaxed and DFT didn't. Fixed settings of the search for hops, unless a run says otherwise: BFGS relaxes the defect's forms to 0.015 eV/Å or for 150 steps, whichever comes first. A band starts with 5 to 9 images between its ends, and has springs of 1 eV/Å² and the improved tangent. FIRE moves it to 0.3 eV/Å or for 25 steps, and then, with its top image climbing and looser limits for the others, to 0.04 eV/Å or for 80 steps. A band that passes a resting place is split there. A top image that hasn't settled is then moved on its own, by BFGS. A hop is given up if its ends relax to other places, if over 0.12 eV/Å is left on its top image, or if an atom jumps over 2.2 Å between images. In a larger cell BFGS relaxes each form and saddle to 0.01 eV/Å or for 110 steps, with a saddle kept from moving along its band. Any band still running 120 minutes into the search is stopped, and so is any relaxation at 180 minutes. Within one search, any second potential only recalculates the energies, with no atom moved, and its figures aren't given here.", "In hindsight, the atoms don't move in step in the hop whose moves are 0.84 and 0.80 Å, though they're said to move together. At the top of its path, at least one of them has under a third of the fastest one's pace, for the length of its move."]}, "run_times": {"this_calculation": ["The learned potential PET-MAD, relaxations and nudged elastic bands for an interstitial's hops (81 atoms, at least 17 paths, minima and saddles relaxed again with 321 atoms): 2.1 h on 16 vCPUs (AMD EPYC).", "The learned potential PET-OMat, relaxations and nudged elastic bands for an interstitial's hops (81 atoms, at least 24 paths, minima and saddles relaxed again with 321 atoms): 72 min on 16 vCPUs (AMD EPYC).", "Together these used 53 vCPU-hours."]}}